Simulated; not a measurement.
{"property": "migration barrier of a dopant or an impurity", "host": "La2O3", "host_structure": "hexagonal", "guest": "Ta", "defect": "interstitial Ta", "charge": 2, "unpaired_electrons": 3, "choice_of_charge": "A rough first look in r²SCAN tried the charges +5, +4, +3 and +2. This one was taken as the lowest of those over part of the gap. It needn't be the stable one at a given Fermi level.", "definition": "The highest point of the lowest path that was found on which the guest can travel without end in at least one direction, counted from the defect's lowest form (a form is a relaxed local minimum), at a fixed charge and spin. As for diffusion in equilibrium, the path needn't pass through that form, though a guest that starts there has to get out of it first. The guest may take a host atom's site while that atom stays beside it (within 3.3 Å for the lowest form, unless the path has a lower one, and about 4.7 Å on the way, or 0.3 Å more in the larger cell). It leaves out the energy to form the defect, and any trapping at others.", "method": "Plane-wave PAW DFT in our DFT code, on the host's r²SCAN lattice, with the supercell fixed and all atoms free. Forms were relaxed from many starts and joined by climbing-image elastic bands, in r²SCAN at 420 eV, in 90 sites with one mean-value k-point. The search then went on from its low forms and hops in 240 sites with the Γ point. In all it took 288 relaxations and 197 bands in r²SCAN. r²SCAN's barrier is from single points on the deciding structures, at 520 eV with one mean-value k-point. HSE06's adds to each of those the change from r²SCAN to HSE06 in the 90-site cell, where both relaxed the forms and the bands. HSE06 had no search of its own. The number of unpaired electrons was held, and a path on which it changes could be lower. A charged cell has a uniform background, and no correction, which would nearly cancel in a barrier. There is no zero-point, thermal, spin–orbit or added dispersion term.", "known_errors": "Against measured barriers of interstitials, r²SCAN missed 13 in covalent semiconductors, mostly silicon, by 0.11 eV on average (at worst 0.75 too low); 5 of H, Li and He in TiO₂, SnO₂ and In₂O₃ by 0.42 eV on average (at worst 1.15 too low); and 10 loosely measured ones, most in nitrides, by 0.43 eV on average (at worst 1.15 too low). HSE06 did about as well. None was of a halogen or in HfO₂, ZrO₂ or Al₂O₃, and a measured barrier can include trapping or be along a harder direction. The search can miss a lower form or path. A second one, with other random starts and twice the effort, moved 3 of 97 barriers by over 0.1 eV. VASP, on the same structures, came within 0.02 eV of 18 r²SCAN barriers of closed-shell defects in hosts with a gap, on average, and 0.11 at worst.", "migration_barrier_eV": {"r2SCAN": 2.17, "HSE06": null}, "r2SCAN_barrier_is_for_travel": "within the (0 0 1) plane", "why_null": {"HSE06": "In the smaller cell the highest point of its hop was an end that had to be held in place, so HSE06's change wasn't taken at a saddle."}, "directions": {"about": "These are r²SCAN's as relaxed, and those by extent count from form A. Directions and planes are in the conventional cell, and stand for their equivalents, which together may span more dimensions than one path does. All but the lowest had a lighter search, and so are upper bounds.", "r2SCAN_barriers_by_extent_of_travel_eV": {"within the (0 0 1) plane": 2.17}}, "path": {"about": "Structures and energies here are r²SCAN's as relaxed, before the final single points, and energies count from form A. A letter stands for all of a form's copies by symmetry, and a hop may be taken either way. Up to five of the lowest forms are listed, with those on the path. Other atoms than those named may lie well off their sites.", "forms": {"A": {"r2SCAN_energy_eV": 0.0, "is": "Ta between the sites. Nearest to the guest are 6 O at 2.22 to 2.23 Å."}, "B": {"r2SCAN_energy_eV": 1.4, "is": "Ta between the sites. Nearest to the guest are 4 O at 2.00 to 2.14 Å."}, "C": {"r2SCAN_energy_eV": 1.95, "is": "Ta 0.7 Å from a site of La, with a displaced La atom 3.0 Å from it. Nearest to the guest are 5 O at 1.95 to 2.14 Å."}, "D": {"r2SCAN_energy_eV": 1.95, "is": "Ta between the sites. Nearest to the guest are 4 O at 2.04 to 2.13 Å."}, "E": {"r2SCAN_energy_eV": 2.03, "is": "Ta between the sites. Nearest to the guest are 4 O at 1.87 to 2.11 Å."}, "F": {"r2SCAN_energy_eV": 2.1, "is": "Ta between the sites. Nearest to the guest are 3 O at 1.96 Å and 1 O at 2.26 Å."}}, "hops": [{"hop": 1, "between": ["A", "F"], "largest_moves": "Ta by 1.7 Å and O by 1.0 Å", "r2SCAN_energies_along_it_eV": [0.0, 0.2, 0.95, 1.34, 1.68, 1.77, 2.01, 2.12, 2.1]}, {"hop": 2, "between": ["F", "E"], "largest_moves": "Ta by 0.5 Å", "r2SCAN_energies_along_it_eV": [2.1, 2.12, 2.17, 2.09, 2.05, 2.03], "is_the_highest": true, "its_moments_or_occupations_change_on_the_way": true}], "a_sequence_of_hops_that_repeats": [1, 2, 2, 1], "at_the_highest_saddle": "Nearest to the guest are 4 O at 1.92 to 2.15 Å."}, "other_spins_with_energies_over_this_lowest_form": [{"unpaired_electrons": 1, "lowest_form_eV": {"r2SCAN": 0.07}, "top_of_its_path_eV": {"r2SCAN": 2.12}}], "r2SCAN_as_relaxed_by_sites_in_the_supercell_eV": {"90": 2.05, "240": 2.17}, "structures": {"about": "The cells are the host's r²SCAN ones. The atoms are those within 4.5 Å of the guest, in Å from it, as r²SCAN relaxed them. The saddle needn't lie beside the lowest form.", "space_group": "P-3m1 (164)", "conventional_cell_ang": [[3.936, 0.0, 0.0], [-1.968, 3.408, 0.0], [0.0, 0.0, 6.124]], "supercell_ang": [[15.743, 0.0, 0.0], [-7.872, 13.634, 0.0], [0.0, 0.0, 18.372]], "lowest_form": ["Ta 0.00 0.00 0.00", "O 0.00 -2.04 -0.88", "O 1.77 -1.02 0.87", "O -1.77 -1.02 0.88", "O 1.77 1.02 -0.88", "O 0.00 2.04 0.87", "O -1.77 1.02 -0.88", "La 0.00 -2.42 1.79", "La -2.10 1.21 1.79", "La 2.10 1.21 1.79", "La -2.09 -1.21 -1.80", "La 0.00 2.42 -1.79", "La 2.10 -1.21 -1.80", "O 0.00 0.00 3.33", "O 0.00 0.00 -3.33"], "highest_saddle": ["Ta 0.00 0.00 0.00", "O -0.40 1.62 -0.95", "O -0.31 -0.46 1.93", "O 1.27 -1.41 -0.66", "O -1.72 -1.15 -0.62", "La -0.44 -0.57 -2.64", "La -0.30 2.14 2.08", "La 1.85 -1.64 1.89", "La -2.39 -1.59 1.77", "O 1.56 3.10 0.97", "O 1.68 0.65 -3.14", "La 1.62 2.98 -1.47", "O 3.65 -0.46 0.96", "La 3.51 -0.39 -1.46", "O -2.18 3.03 0.96", "O 1.94 0.93 3.25", "O -2.40 0.67 -3.15", "La -2.29 3.04 -1.51", "O 3.60 1.88 -0.87", "O -2.55 0.89 3.20", "O -0.36 -2.84 -3.09", "O 1.69 -3.79 0.96", "La 3.55 1.85 1.58", "O -4.22 -0.43 0.89", "La 1.63 -3.78 -1.47", "O -0.32 -2.99 3.22", "La -4.18 -0.37 -1.51", "O -2.30 -3.74 0.89"]}, "warnings_in_any_run_including_those_set_aside": {"cutoff_below_recommended": "The cutoff of 420 eV is below the recommended 500 eV.", "changed_orbitals": "An atom's p, d or f electrons moved to other orbitals or atoms between two SCF runs.", "changed_spin": "The magnetic moment of an atom or the cell changed by 0.1 Bohr magnetons between two SCF runs.", "neb_electronic_states": "The barrier may be based on energies from two different electronic states.", "barrier_in_doubt": "The path is highest at an end point, so it has no barrier, to the accuracy of force_tolerance.", "neb_end_point": "The last end point has a residual force of 0.697 eV/Å, so the barrier from this end point is underestimated.", "lost_moment": "An atom or the cell lost its initial magnetic moment."}, "run_times": ["a first look at one charge, with several r²SCAN relaxations side by side, in our DFT code (91 atoms): 970 s on 16 vCPUs (AMD EPYC).", "a stretch of the search, which is many r²SCAN relaxations and elastic bands, in our DFT code, 27 runs (91 to 241 atoms): 601 to 9,137 s each on 16 vCPUs (AMD EPYC, Intel Xeon).", "r²SCAN single point, in our DFT code, 6 runs (91 atoms): 30 to 66 s each on 16 vCPUs (AMD EPYC).", "a stretch of the search, which is many r²SCAN relaxations and elastic bands, in our DFT code, 9 runs (241 atoms): 4,129 to 7,954 s each on 32 vCPUs (AMD EPYC).", "r²SCAN single point, at the higher cutoff and on the finer mesh, in our DFT code, 7 runs (241 atoms): 308 to 609 s each on 16 vCPUs (AMD EPYC).", "relaxations in r²SCAN and then in HSE06, in our DFT code, 3 runs (91 atoms): 282 to 650 s each on 16 vCPUs (AMD EPYC).", "elastic bands in r²SCAN and then in HSE06, with their ends' relaxations, in our DFT code, 4 runs (91 atoms): 2,085 to 2,964 s each on 16 vCPUs (AMD EPYC).", "elastic bands in r²SCAN and then in HSE06, with their ends' relaxations, in our DFT code, 3 runs (91 atoms): 1,994 to 4,856 s each on 32 vCPUs (AMD EPYC, Intel Xeon).", "HSE06 single point, in our DFT code, 2 runs (91 atoms): 196 to 252 s each on 16 vCPUs (AMD EPYC)."]}